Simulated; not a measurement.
{"formula": "Ca2Cu3Zn4Al", "space_group": "P-4m2", "property": "orbital make-up of the electronic states", "method": {"name": "r²SCAN, with Löwdin's projections of the states", "program": "our DFT code", "known_error": "In our tests on 61 crystals, our DFT code and VASP agreed within 0.05 eV on a centre and 1 point on a share nine times in ten, but another choice of orbitals often changes a share by 10 to 60% of itself, and typically moves a centre by 0.1 eV, or by 0.3 for an early metal's d and 0.7 for a metal's p."}, "notes": ["Our DFT code projects the states on free atoms' orbitals, made orthogonal by Löwdin's method, and our own script averages over energy, so counts and shares are approximate.", "A shell's centre is the mean energy of the middle 80% of its filled states, over all its element's atoms, and its marks are the means around their 10% and 90% points. Its count includes its share of the bonds, so a formally empty shell has one too.", "In our tests against measurement (in arXiv:1505.05245 and arXiv:2007.11150), r²SCAN put the d states of Zn and Cd 1.6 to 3.2 eV too high.", "Energies are from the Fermi level, and states are counted down to −12 eV, or −17 for Zn 3d and Al 3p. A shell may have gaps between its marks, so its centre is a mean and needn't be a level. Weight in a distant band can pull a mark far out, and the centre too.", "Densities of states are of both spins, and are converged to about 5%, except beside narrow peaks and in dips. Those at the Fermi level are averaged over about 0.1 eV, so beside a steep edge they take in its tail.", "The empty d shell of Ca is projected on for the shares, and not for the counts.", "The d shell of Ca is wide enough to take in part of the neighbours' states, so its weight at the Fermi level can be too high."], "caution": "Some of these results are doubtful; see the notes after them.", "values": {"filled_shells": {"Cu 3d": {"electrons_per_atom": 9.8, "centre_eV": -3.12, "lower_mark_eV": -3.8, "upper_mark_eV": -2.5}, "Zn 3d": {"electrons_per_atom": 10.0, "centre_eV": -7.46, "lower_mark_eV": -7.7, "upper_mark_eV": -7.2}, "Al 3p": {"electrons_per_atom": 3.3, "centre_eV": -2.67, "lower_mark_eV": -6.5, "upper_mark_eV": -0.4}}, "states_at_the_fermi_level_per_eV_per_atom": 0.46, "mean_states_per_eV_per_atom_in_ranges_from_the_fermi_level": {"−1.5 to 0 eV": 0.39, "−0.3 to 0 eV": 0.46, "0 to 0.3 eV": 0.45, "0 to 1.5 eV": 0.4}, "shares_at_the_fermi_level_percent": {"Ca 3d": 26, "Al 3p": 15, "Cu 3d": 6, "Zn 3d": 1, "the rest": 52}, "states_at_the_fermi_level_per_eV_per_atom_of_its_element": {"Ca 3d": 0.61, "Cu 3d": 0.084, "Zn 3d": 0.01, "Al 3p": 0.69}}, "structure": {"cell": {"a": 4.097, "c": 10.54}, "sites": [["Ca", "2g", 0, 0.5, 0.2534], ["Cu", "1a", 0, 0, 0], ["Cu", "2g", 0, 0.5, 0.63], ["Zn", "1c", 0.5, 0.5, 0.5], ["Zn", "1d", 0, 0, 0.5], ["Zn", "2g", 0, 0.5, 0.8602], ["Al", "1b", 0.5, 0.5, 0]], "relaxed_in": "r²SCAN", "starting_structure": "a calculated one from the Alexandria database"}, "ground_state": {"method": "r²SCAN", "program": "our DFT code", "energy_above_hull_meV_per_atom": 86, "magnetic_order": "none"}, "notes_on_the_results": {"notes": ["Within 1.5 eV of the Fermi level the density of states, per eV and atom and averaged over about 0.1 eV, is highest (0.48) at −0.05 eV. Within 1.5 eV of the Fermi level it is lowest (0.30) at the lower end of that range.", "The rest of the states lies in shells that aren't named, such as most elements' outer s, or in no orbital, as between the atoms. At the Fermi level it is so large that the named shells are a poor description. Most metals' empty p shells aren't projected on, so their neighbours' counts and shares take in part of that weight."]}, "run_times": {"this_property": ["Our DFT code, r²SCAN single point with density of states, 2 runs (10 atoms, 324 k-points, 1,792-point k-mesh for the density of states): 40 to 45 s each on 16 vCPUs (Intel Xeon).", "Of these, the runs added for the analysis of the shells (methods run: r²SCAN) used 11 vCPU-minutes.", "Of these, the runs added for the analysis of the Fermi level (methods run: r²SCAN) used 12 vCPU-minutes.", "A calculation may also rest on runs that weren't added for it."]}}